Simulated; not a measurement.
{"material": "Im-3m Cr(100) on Pnnm FeP₂(101)", "family": "metals on semiconductors and insulators", "design": {"substrate": "FeP2", "film": "Cr", "fit": 1}, "method": "One abrupt interface between two stoichiometric slabs in vacuum, at 0 K, with the film strained to the substrate. Indices are on the axes of each space group's standard setting. Each crystal was relaxed beforehand in r²SCAN+rVV10 in VASP. The learned potential PET-MAD ranked its faces and endings, and with D3 chose the arrangement, and but for magnetic metals and some other magnets set the film's thinning and inner displacements and each slab's far face, which DFT holds as they are. r²SCAN+rVV10 in our DFT code (PAW, 480 eV, dipole correction) relaxed up to 6 Å on each side of the interface, and the same atoms of each slab alone, for up to three pairs of endings. The values are those of the pair with the highest work of separation less the cost of its two cuts, which is the potential's less what the bare slabs gain in DFT. Band edges are those of the unstrained bulk crystals in HSE06, plus any spin–orbit shift from r²SCAN in VASP, lined up by the atoms' potentials in each slab's middle, and followed to the interface along any field there.", "check_against_measurements": {"summary": "The barriers were compared with published measurements on 249 pairs, whatever face was measured and with a pair's two barriers related by its measured gap, and were 0.45 eV off for electrons and 0.53 for holes (root mean square), with the largest misses on wide gaps. Their differences between two substrates under one metal beat predicting none, though for electrons only narrowly without the gaps of over 5 eV, but those between two metals on one substrate didn't: they were 0.44 eV off against 0.38, though 70% of those measured at 0.2 eV or more had the right sign. The works were compared with those of 62 pairs, mostly from liquid drops on ceramics or glass and then raised by 28% (the median by which the solid metals' calculated surface energies exceed their liquids' measured surface tensions), and were 0.76 J/m² too high on average, most of all on nitrides, SiC and diamond, and their differences were worse than predicting none (1.04 against 0.54 J/m²). The dipole is unchecked. Where two metals' barriers were calculated to differ by 0.65 eV or more, the measured difference was typically a third of that, so a ranking of metals is the calculation's, and may not hold in real contacts. The 25 electron barriers that were calculated at 0.6 eV or less, with 1.5 eV or more for holes, were 0.5 eV too low on average. About a fifth of the library was added after this comparison: most of its magnets, ordered alloys and semimetals, every crystal of over 24 atoms, and those with Pr, Nd or a noble gas. Eleven electron barriers with those metals, seven of them Cr's, were then 0.77 eV off, or 0.43 without Cr on BN, which was 2.2 eV too low. Three more were stopped unfinished.", "properties": {"electron barrier": {"bar": "missed, with an error in a change of substrate of 0.63 eV, against a bar of 0.40 and 1.31 for predicting no change", "least_change_taken_as_resolved": "0.65 eV"}, "hole barrier": {"bar": "missed, with an error in a change of substrate of 0.80 eV, against a bar of 0.40 and 1.71 for predicting no change", "least_change_taken_as_resolved": "0.8 eV"}}, "failed": {"a barrier's change between two metals on one substrate": "an error of 0.44 eV, against a bar of 0.40 and 0.38 for predicting no change", "work of separation": "an error in a change of 1.04 J/m², against a bar of 0.45 and 0.54 for predicting no change"}}, "known_limit": "Against measurements of liquid metals on crystals with a gap, this method's works of separation did worse than predicting no change. They are those of ideal, clean faces, and can be many times the measured ones, above all on diamond, SiC and nitrides.", "warnings": ["r²SCAN makes chromium's moments several times too large, and its real order is a spin-density wave, so these values needn't be real chromium's.", "Chromium's calculated lattice constant is 2.3% over the measured one, so the strains aren't real chromium's.", "Nothing tests how far the two crystals would react in time, or whether this interface could be grown. Other faces, endings or oxygen contents can give very different values."], "caution": "Some of these results are doubtful; see the notes after them.", "substrate": {"formula": "FeP2", "space_group": "Pnnm", "lattice_lengths_A": [4.918, 5.621, 2.711], "face": "(101)", "cells_in_the_ending": 1, "outer_planes_before_relaxing": "P₂, Fe₂ at 0.4 Å, P₂ at 0.8 Å, P₂ at 2.4 Å", "on_the_relaxed_bare_face": "each element's outermost atom lies at a depth of 0.0 Å for P and 0.3 Å for Fe", "hse06_gap_eV": 1.61, "r2scan_rvv10_gap_without_spin_orbit_coupling_eV": 0.68, "spin_orbit_coupling_included": false, "bare_ionisation_energy_eV": 5.76, "bare_electron_affinity_eV": 4.15}, "film": {"formula": "Cr", "space_group": "Im-3m", "lattice_lengths_A": [2.951, 2.951, 2.951], "face": "(100)", "cells_in_the_ending": 1, "outer_planes_before_relaxing": "Cr, Cr at 1.5 Å, Cr at 3.0 Å", "space_group_note": "The group is that without the spins. The cell was relaxed in a magnetic order of lower symmetry.", "note": "The lattice lengths are the unstrained crystal's, and the bare levels the strained film's.", "bare_work_function_eV": 3.79}, "fit": "4 cells of Cr(100) on 1 of FeP₂(101), with [001] along [10-1], in 31.6 Å² and 92 atoms; the film is strained by −4.8% and −4.8% in the plane and +5.3% along its normal", "values": {"electron_barrier_eV": 0.71, "hole_barrier_eV": 0.9, "work_of_separation_J_per_m2": 4.0, "shortest_distance_across_A": 2.29, "interface_dipole_eV": -1.07}, "standard_errors": {}, "definitions": {"electron_barrier_eV": "The substrate's conduction edge less the Fermi level.", "hole_barrier_eV": "The Fermi level less the substrate's valence edge.", "work_of_separation_J_per_m2": "The energy to part the interface into two relaxed slabs, with the film still strained.", "shortest_distance_across_A": "The shortest distance between an atom of the substrate and one of the film.", "interface_dipole_eV": "How far joining raises the film's levels against the substrate's, from where a common vacuum level puts them."}, "search": ["the learned potential PET-MAD, with D3's dispersion, relaxed 32 placings, and has a work of separation of 4.87 J/m² for this one", "FeP₂ ends, before relaxing and in one cell of its face, in P₂, Fe₂ at 0.4 Å, P₂ at 0.8 Å, P₂ at 2.4 Å", "Cr ends, before relaxing and in one cell of its face, in Cr, Cr at 1.5 Å, Cr at 3.0 Å", "the potential has no spin, and was given V in place of Cr", "in the search, magnetic Cr kept its bulk's structure throughout"], "other_endings": [], "bonding": "shortest distance across 2.29 Å (Cr–P, the film's atom first); contacts within 1.17 times their covalent radii and 0.7 Å of both atoms' shortest: Cr–P 22.2 per nm² at 2.29–2.63 Å, Cr–Fe 19.0 per nm² at 2.53–2.97 Å", "magnetism": ["bulk Cr is antiferromagnetic, with 2.7 µB on Cr, which came lowest from 3 collinear starts in VASP's r²SCAN before it was relaxed, by 293 meV for each magnetic atom; longer and non-collinear orders weren't tried, and the real crystal's may differ", "in our DFT code's spheres, which differ from VASP's, its magnetic atoms nearest the interface have 2.1 to 2.7 µB on Cr, against 3.2 µB on Cr at the bare face; inside the slab they have 2.2 µB on Cr", "Cr's cells are counted as magnetic ones, and its slab's moments needn't cancel", "with spins started as in the bulk, the joined cell has −3.3 µB, and its parts −0.1"], "moments_of_the_structures_atoms_bohr_magnetons": [-0.0, 0.0, 0.0, -0.0, -0.0, 0.0, -0.0, -0.0, 0.0, -0.0, -0.0, 0.0, -0.0, 0.0, -0.0, -0.0, -0.0, 0.0, -0.0, 0.0, 0.0, 0.0, -0.0, 0.0, 0.0, 0.0, -0.0, -0.0, -0.0, 0.0, -0.0, 0.0, 0.0, 0.0, -0.0, 0.0, 0.0, -0.0, 0.0, 0.0, 0.0, 0.0, -0.0, 0.0, -0.01, -0.01, -0.0, -0.0, 0.0, 0.0, 0.06, 0.12, 0.01, 0.01, 0.02, -0.0, -0.27, -0.21, -0.04, -0.04, -3.2, 2.52, -2.34, 2.22, -2.15, 2.15, -2.23, 2.13, -3.19, 2.52, -2.33, 2.22, -2.14, 2.14, -2.24, 2.28, -3.19, 2.53, -2.32, 2.22, -2.11, 2.13, -2.18, 2.71, -3.2, 2.52, -2.34, 2.22, -2.14, 2.13, -2.25, 2.58], "structure": {"cell_A": [[5.616, 0.0, 0.0], [0.0, 5.621, 0.0], [0.0, 0.0, 48.0]], "symbols": "P P Fe Fe P P P P Fe Fe P P P P Fe Fe P P P P Fe Fe P P P P Fe Fe P P P P Fe Fe P P P P Fe Fe P P P P Fe Fe P P P P Fe Fe P P P P Fe Fe P P Cr Cr Cr Cr Cr Cr Cr Cr Cr Cr Cr Cr Cr Cr Cr Cr Cr Cr Cr Cr Cr Cr Cr Cr Cr Cr Cr Cr Cr Cr Cr Cr", "substrate_atoms": 60, "positions_from_the_learned_potential_A": [[5.4, 3.59, 6.76], [2.59, 4.85, 6.76], [0.58, 5.57, 7.1], [3.39, 2.87, 7.1], [1.34, 2.06, 7.24], [4.14, 0.76, 7.24], [4.11, 3.54, 9.0], [1.31, 4.9, 8.99], [4.84, 0.01, 9.41], [2.03, 2.8, 9.4], [5.6, 2.06, 9.78], [2.79, 0.75, 9.78], [2.81, 3.55, 11.34], [5.62, 4.89, 11.34], [3.54, 0.0, 11.75], [0.74, 2.81, 11.75], [4.28, 2.08, 12.15], [1.47, 0.73, 12.15], [1.5, 3.55, 13.72], [4.31, 4.89, 13.72], [2.24, 0.0, 14.12], [5.04, 2.81, 14.12], [2.97, 2.08, 14.53], [0.16, 0.73, 14.53], [0.19, 3.55, 16.09], [3.0, 4.89, 16.09], [0.93, 0.0, 16.5], [3.73, 2.81, 16.5], [1.66, 2.08, 16.9], [4.47, 0.73, 16.9], [4.5, 3.55, 18.46], [1.69, 4.89, 18.46], [5.23, 0.0, 18.87], [2.43, 2.81, 18.87], [0.35, 2.08, 19.28], [3.16, 0.73, 19.28], [3.19, 3.55, 20.84], [0.38, 4.89, 20.84], [3.93, 0.0, 21.24], [1.12, 2.81, 21.24], [4.66, 2.08, 21.65], [1.85, 0.73, 21.65], [1.88, 3.55, 23.21], [4.69, 4.89, 23.21], [2.62, 0.0, 23.62], [5.42, 2.81, 23.62], [3.36, 2.08, 24.02], [0.56, 0.73, 24.01], [0.61, 3.54, 25.55], [3.41, 4.89, 25.54], [1.34, 5.6, 25.98], [4.16, 2.82, 25.97], [2.06, 2.07, 26.37], [4.9, 0.74, 26.35], [4.77, 3.62, 27.92], [2.0, 4.85, 28.03], [5.58, 0.01, 28.34], [2.77, 2.75, 28.34], [0.61, 2.23, 28.96], [3.49, 0.7, 28.5], [0.53, 5.14, 41.24], [4.74, 0.92, 39.69], [0.53, 5.14, 38.14], [4.74, 0.92, 36.58], [0.53, 5.14, 35.03], [4.74, 0.92, 33.48], [0.53, 5.14, 31.93], [4.74, 0.92, 30.37], [3.34, 5.14, 41.24], [1.93, 0.92, 39.69], [3.34, 5.14, 38.14], [1.93, 0.92, 36.58], [3.34, 5.14, 35.03], [1.93, 0.92, 33.48], [3.34, 5.14, 31.93], [1.93, 0.92, 30.37], [0.53, 2.33, 41.24], [4.74, 3.73, 39.69], [0.53, 2.33, 38.14], [4.74, 3.73, 36.58], [0.53, 2.33, 35.03], [4.74, 3.73, 33.48], [0.53, 2.33, 31.93], [4.74, 3.73, 30.37], [3.34, 2.33, 41.24], [1.93, 3.73, 39.69], [3.34, 2.33, 38.14], [1.93, 3.73, 36.58], [3.34, 2.33, 35.03], [1.93, 3.73, 33.48], [3.34, 2.33, 31.93], [1.93, 3.73, 30.37]], "relaxed_positions_A": [[5.4, 3.59, 6.76], [2.59, 4.85, 6.76], [0.58, 5.57, 7.1], [3.39, 2.87, 7.1], [1.34, 2.06, 7.24], [4.14, 0.76, 7.24], [4.11, 3.54, 9.0], [1.31, 4.9, 8.99], [4.84, 0.01, 9.41], [2.03, 2.8, 9.4], [5.6, 2.06, 9.78], [2.79, 0.75, 9.78], [2.81, 3.55, 11.34], [5.62, 4.89, 11.34], [3.54, 0.0, 11.75], [0.74, 2.81, 11.75], [4.28, 2.08, 12.15], [1.47, 0.73, 12.15], [1.5, 3.55, 13.72], [4.31, 4.89, 13.72], [2.24, 0.0, 14.12], [5.04, 2.81, 14.12], [2.97, 2.08, 14.53], [0.16, 0.73, 14.53], [0.19, 3.55, 16.09], [3.0, 4.89, 16.09], [0.93, 0.0, 16.5], [3.73, 2.81, 16.5], [1.66, 2.08, 16.9], [4.47, 0.73, 16.9], [4.5, 3.55, 18.46], [1.69, 4.89, 18.46], [5.23, 0.0, 18.87], [2.43, 2.81, 18.87], [0.35, 2.08, 19.28], [3.16, 0.73, 19.28], [3.19, 3.55, 20.84], [0.38, 4.89, 20.84], [3.93, 0.0, 21.24], [1.12, 2.81, 21.24], [4.66, 2.08, 21.65], [1.85, 0.73, 21.65], [1.88, 3.55, 23.21], [4.69, 4.89, 23.21], [2.62, 0.0, 23.62], [5.42, 2.81, 23.62], [3.36, 2.07, 24.03], [0.55, 0.73, 24.03], [0.58, 3.54, 25.57], [3.38, 4.89, 25.58], [1.31, 5.6, 25.99], [4.12, 2.82, 26.0], [2.05, 2.07, 26.39], [4.88, 0.74, 26.39], [4.79, 3.59, 27.99], [1.99, 4.84, 28.04], [5.56, 0.02, 28.4], [2.74, 2.75, 28.37], [0.63, 2.14, 28.81], [3.47, 0.7, 28.62], [0.41, 5.28, 41.1], [4.62, 1.06, 39.55], [0.41, 5.28, 37.99], [4.62, 1.06, 36.44], [0.41, 5.28, 34.96], [4.62, 1.07, 33.47], [0.41, 5.28, 31.98], [4.66, 1.08, 30.54], [3.22, 5.28, 41.1], [1.81, 1.06, 39.55], [3.22, 5.28, 37.99], [1.81, 1.06, 36.44], [3.22, 5.28, 34.96], [1.81, 1.06, 33.46], [3.21, 5.28, 31.99], [1.88, 1.02, 30.43], [0.41, 2.47, 41.1], [4.62, 3.87, 39.55], [0.41, 2.47, 37.99], [4.62, 3.87, 36.44], [0.41, 2.47, 34.95], [4.62, 3.88, 33.46], [0.41, 2.49, 31.95], [4.56, 3.93, 30.39], [3.22, 2.47, 41.1], [1.81, 3.87, 39.55], [3.22, 2.47, 37.99], [1.81, 3.87, 36.44], [3.22, 2.47, 34.96], [1.81, 3.87, 33.46], [3.21, 2.48, 31.97], [1.77, 3.87, 30.42]], "largest_force_eV_per_A": 0.071}, "notes_on_the_results": {"warnings": ["The slab of FeP₂ carries a field, by which its levels are put 0.23 eV lower at the interface than in its middle. The values are less sure for that.", "Alone, the slab of FeP₂ has states deep in its gap, as a face that isn't fully reconstructed does. Its bare levels, the dipole and the work may therefore be far from a real surface's, and so may the line-up where the crystals hardly bond."]}, "run_times": ["structure search with the learned potential PET-MAD and D3 (92 atoms): 110 s on 16 vCPUs (AMD EPYC).", "r²SCAN+rVV10 potentials and edges of a bulk crystal in our DFT code (6 atoms): 7 s on 16 vCPUs (AMD EPYC).", "HSE06 band edges of a bulk crystal in our DFT code (6 atoms): 6 s on 16 vCPUs (AMD EPYC).", "r²SCAN+rVV10 relaxation of a slab in our DFT code, 5 runs (32 to 92 atoms): 99 to 4,250 s each on 16 vCPUs (Intel Xeon).", "r²SCAN+rVV10 single point of a slab in our DFT code (92 atoms): 1,050 s on 60 vCPUs (AMD EPYC).", "r²SCAN+rVV10 single point of a slab in our DFT code, 2 runs (32 to 60 atoms): 75 to 115 s each on 16 vCPUs (Intel Xeon)."]}